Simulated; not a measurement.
{"reaction": "MoO2Cl2(CO) → MoO2Cl2 + CO", "what": "Loss of CO from carbonyldichlorodioxomolybdenum as a neutral molecule, in the gas", "ligands": {"CO": "carbonyl"}, "about": "Each species is calculated as one uncharged molecule in vacuum, in its lowest form found, whatever its form in a real solid, liquid or vapour. Molecules are chosen to fill series, and some have never been made.", "series": ["Loss of L from MoO2Cl2L as a neutral molecule, in the gas"], "method": {"program": "The DFT code, in Gaussian basis sets, with all electrons and scalar relativity (X2C).", "structures": "Shapes, conformers and spins were searched with the learned potential OrbMol-v2. The lowest few of each spin were then relaxed in PBE0-D3(BJ), which also gave the harmonic vibrations. That used x2c-TZVPPall on C and H, and the energies' basis on other atoms.", "energies": "Single points on those structures, each with a search for lower electronic states, in x2c-TZVPPall (quadruple zeta from K on) with added diffuse functions, and with no counterpoise correction. Open shells are unrestricted, and so is a singlet where that lowers it. Each species has the spin that is lowest in ωB97M-V, which is the main method. ωB97M(2) is a double hybrid.", "CCSD(T)": "On restricted Hartree–Fock orbitals, in x2c-TZVPPall, plus MP2's change on going to x2c-QZVPPall with added diffuse functions. Hf to Hg instead have cc-pwCVTZ-PP and cc-pwCVQZ-PP, with core potentials. The valence is correlated, with any shells just under it, and the rest is frozen. It isn't extrapolated to a complete basis.", "thermal_terms": "An ideal gas at 1 bar, of rigid rotors with PBE0-D3(BJ)'s unscaled harmonic vibrations. The entropy of modes under about 100 cm⁻¹ is damped by Grimme's formula. Only one conformer counts, so entropies and free energies of floppy molecules are rough. All the methods share these terms, and the spin–orbit shift.", "charges_and_bond_orders": "Intrinsic charges and spin populations come from the DFT code's own form of intrinsic atomic orbitals, and bond orders are Wiberg–Mayer indices in similar orbitals.", "spin_orbit_coupling": "Its shift is that of self-consistent two-component PBE0, in a triple-zeta basis with spin–orbit core potentials on heavy atoms. A light degenerate radical has its first-order lowering instead, and a free F, Cl or Br atom has its hydride's shift plus that lowering (an atom's from the DFT code's built-in PBE atom)."}, "check_against_measurements": "On 25 measured binding enthalpies of neutral ligands (mostly CO on transition metals, and amines and ethers on group 13), ωB97M-V is off by a mean of 13 kJ/mol (12%), and misses the marks that were set beforehand. Its changes between like molecules are 52% off, and 23 of the 27 clear ones have the right sign. The other methods' mean errors are PBE0-D3(BJ) 14% (a miss), r²SCAN-D4 17% (a miss), ωB97M(2) 27% (a miss), CCSD(T) 9.9% on 18. CCSD(T)'s leaves out 2 cases with a free Cu atom or opposed spins, withheld by a rule made after this check showed that such values can be far off.", "check_of_the_search": "Of 139 random reactions that were searched again, with 2.5 times the effort and other random starts, 0 of 263 species and 2 of 32 saddles came out over 4 kJ/mol lower. The largest fall in a barrier was 41 kJ/mol (13%). The reaction enthalpies moved by a mean of 0.1 kJ/mol (0.04%). That leaves out 1 whose repeat hadn't ended.", "products_less_reactants": {"enthalpy_at_298_K_kJ_per_mol": {"ωB97M-V": 5.9, "PBE0-D3(BJ)": 7.3, "r²SCAN-D4": 5.3, "ωB97M(2)": 6.7, "CCSD(T)": 5.2}, "agreement": "The 5 values agree on its sign. They span 2 kJ/mol, or 35% of ωB97M-V's.", "its_parts_kJ_per_mol": {"ωB97M-V electronic energy": 10.1, "spin–orbit shift": 0.0, "PBE0-D3(BJ) zero-point energy": -2.9, "heating to 298 K": -1.2}, "PBE0-D3(BJ)_entropy_at_298_K_J_per_mol_K": 113, "ωB97M-V_Gibbs_energy_at_1_bar_kJ_per_mol": {"298 K": -28, "500 K": -53, "700 K": -79}, "D3(BJ)_dispersion's_part_of_PBE0's_value_kJ_per_mol": 7.9}, "the_broken_bond_in_PBE0-D3(BJ)": {"ligand": "CO", "binds": "not bonded to the centre", "distances_Å": {"Mo–C": 3.073}, "bond_order": 0.07, "ligand's_intrinsic_charge_e": 0.02, "ligand's_Bader_charge_e": 0.01, "electronic_energy_to_part_the_unrelaxed_fragments_kJ_per_mol": 16, "their_relaxation_afterwards_kJ_per_mol": {"the rest": -5, "the ligand": 0}}, "ceilings_on_the_rate": {"method": "A rough ceiling, as no path was searched: the equilibrium constant, times the rate at which the two products would rejoin if every collision of hard spheres 5 Å across did so, and at most kT/h. A barrier to rejoining, a change of spin or the need to line up makes the real rate lower, perhaps by powers of ten. It's the forward rate alone, in the high-pressure limit, so a small molecule at a reactor's pressure can be far slower, and a surface far faster. The rates aren't checked against measurements, and an error of 10 kJ/mol changes one 8-fold at 300 °C. The methods share their entropies, whose error can be tenfold too, and isn't in the spread.", "200 °C": "In every method it's at the cap that kT/h sets, 10^13.0 per s, so the energies don't limit it.", "300 °C": "In every method it's at the cap that kT/h sets, 10^13.1 per s, so the energies don't limit it.", "400 °C": "In every method it's at the cap that kT/h sets, 10^13.1 per s, so the energies don't limit it."}, "species": [{"species": "MoO2Cl2(CO)", "name": "carbonyldichlorodioxomolybdenum", "formula": "CCl2MoO3", "spin": "singlet", "starts_relaxed": {"by the learned potential": 32, "by DFT, until clearly higher": 7}, "in_PBE0-D3(BJ)": {"bonds_to_the_centre": [{"ligand": "O", "count": 2, "distances_Å": {"Mo–O": 1.662}, "bond_order": 1.86, "relaxed_force_constant_N_per_m": 841, "ligand's_intrinsic_charge_e": -0.46}, {"ligand": "Cl", "count": 2, "distances_Å": {"Mo–Cl": 2.258}, "bond_order": 0.82, "relaxed_force_constant_N_per_m": 182, "ligand's_intrinsic_charge_e": -0.34}, {"ligand": "CO", "count": 1, "binds": "not bonded to the centre", "distances_Å": {"Mo–C": 3.073}, "bond_order": 0.07, "ligand's_intrinsic_charge_e": 0.02}], "angles_degrees": {"Cl–Mo–Cl": [116], "Cl–Mo–O": [105, 112], "O–Mo–O": [105]}, "centre's_charge_e": {"intrinsic": 1.56, "Bader": 2.49}, "dipole_moment_D": 1.76, "highest_filled_level_eV": -9.82, "orbital_gap_eV": 6.26, "zero_point_energy_kJ_per_mol": 41.0, "entropy_at_298_K_J_per_mol_K": 423, "strongest_harmonic_infrared_bands_[cm⁻¹,km/mol]": [[438, 27], [454, 121], [1031, 197], [1072, 121], [2257, 108]], "atoms_Å": "Mo 0.000 0.000 0.000; O -0.173 1.244 -1.088; O 0.896 0.628 1.244; Cl 1.251 -1.683 -0.838; Cl -1.972 -0.583 0.931; C -1.656 -1.091 -2.347; O -2.247 -1.392 -3.251"}}, {"species": "MoO2Cl2", "name": "dichlorodioxomolybdenum", "formula": "Cl2MoO2", "spin": "singlet", "starts_relaxed": {"by the learned potential": 16, "by DFT, until clearly higher": 3}, "in_PBE0-D3(BJ)": {"bonds_to_the_centre": [{"ligand": "O", "count": 2, "distances_Å": {"Mo–O": 1.66}, "bond_order": 1.88, "relaxed_force_constant_N_per_m": 878, "ligand's_intrinsic_charge_e": -0.46}, {"ligand": "Cl", "count": 2, "distances_Å": {"Mo–Cl": 2.246}, "bond_order": 0.85, "relaxed_force_constant_N_per_m": 282, "ligand's_intrinsic_charge_e": -0.33}], "angles_degrees": {"Cl–Mo–Cl": [111], "Cl–Mo–O": [110], "O–Mo–O": [107]}, "centre's_charge_e": {"intrinsic": 1.57, "Bader": 2.49}, "dipole_moment_D": 1.17, "highest_filled_level_eV": -9.98, "orbital_gap_eV": 6.18, "zero_point_energy_kJ_per_mol": 24.6, "entropy_at_298_K_J_per_mol_K": 338, "strongest_harmonic_infrared_bands_[cm⁻¹,km/mol]": [[243, 3], [447, 30], [462, 118], [1036, 182], [1073, 121]], "atoms_Å": "Mo 0.000 0.000 0.000; O -0.266 -1.165 -1.152; O -1.480 0.655 0.369; Cl 0.886 -0.942 1.836; Cl 1.343 1.594 -0.836"}}, {"species": "CO", "name": "carbon monoxide", "formula": "CO", "smiles": "[C-]#[O+]", "spin": "singlet"}], "notes_on_the_results": {"remarks": ["In the lowest form found, CO is only loosely held, over 1.3 times the sum of the covalent radii from the centre."]}, "run_times": ["search over shapes, conformers and spins, with the learned potential OrbMol-v2, 3 runs (2 to 7 atoms): 11 to 49 s each on 4 vCPUs (AMD EPYC, Intel Xeon).", "PBE0-D3(BJ) relaxations and vibrations, in the DFT code, 3 runs (2 to 7 atoms): 6 to 558 s each on 4 vCPUs (AMD EPYC).", "single points in four functionals, with PBE0's charges and bond orders, in the DFT code, 3 runs (2 to 7 atoms): 9 to 60 s each on 4 vCPUs (AMD EPYC).", "PBE0 single points without and with spin–orbit coupling, in the DFT code, 3 runs (2 to 7 atoms): 3 to 9 s each on 4 vCPUs (AMD EPYC).", "CCSD(T) in a triple-zeta basis, and MP2 in a quadruple-zeta one, in the DFT code (7 atoms): 47 s on 16 vCPUs (AMD EPYC).", "CCSD(T) in a triple-zeta basis, and MP2 in a quadruple-zeta one, in the DFT code (5 atoms): 23 s on 8 vCPUs (AMD EPYC).", "CCSD(T) in a triple-zeta basis, and MP2 in a quadruple-zeta one, in the DFT code (2 atoms): 3 s on 4 vCPUs (AMD EPYC).", "PBE0-D3(BJ) single points of the two unrelaxed fragments, in the DFT code (5 atoms): 7 s on 4 vCPUs (AMD EPYC)."]}